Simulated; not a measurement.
{"material": "amorphous SiO₂/largely crystalline HfO₂ with an oxide layer of 50% Ba and 50% Te", "family": "dipole layers between amorphous silica and largely crystalline hafnia", "design": {"dopant": "Te", "codopant": "Ba", "share": 50}, "added_cations_1e14_per_cm2": {"Ba": 3.63, "Te": 3.63}, "method": "Learned potentials made this structure. NEP89 quenched the two films, and PET-MAD relaxed them, and then, with every mass set to 25 u, melted the middle of the stack at 5000 K, held it at 3200 K for 4.5 ps, cooled it to 1400 K in 9 ps and then to 100 K, and relaxed it. r²SCAN at 500 eV (PAW, Γ point, dipole correction) then relaxed it for up to 12 steps, towards 0.12 eV/Å. Atoms tagged 0 stayed where the potentials put them, and those tagged 2 moved as one body. The undoped stacks' and crystalline oxides' values were calculated beforehand in the DFT code, with the same PAW files. A threshold shift is the vacuum step of a blank, which is the same stack with a layer of HfO₂, less this stack's.", "check_against_measurements": "This method missed its check: for six elements, differences between mean shifts were 0.32 V off, where 0.25 was allowed and predicting no change gives 0.44. That supports a large change's direction, and not its size. The other quantities are unchecked. No measured shift was compared for Ba. No measured shift was compared for Te.", "limits": "There is no silicon channel, gate metal or fixed charge, and the layer was put at the interface by hand. The potentials have no explicit long-range electrostatics. PET-MAD's energies favour large dipoles more than r²SCAN's do, so it probably exaggerates differences between layers. The slab's free faces can set its gap. The melt's height is fixed by an assumed volume for each oxide, which the added thickness mostly repeats.", "note": "This is one small glass. Its step scatters from glass to glass by 0.6 to 1.2 V, depending on the layer, so only the mean of many is a prediction. A state's shares are as the DFT code divides it among the atoms, and another division would give other shares.", "zero_of_the_shifts": "The blank only adds HfO₂ to HfO₂, which should shift nothing, yet its vacuum step lies 0.26 ± 0.05 V from that of the stack with no layer, for an unknown cause. So the zero of these shifts is unsure by about that much, and those from the blank were mostly more negative than the measured ones.", "threshold_shift_of_all_cells_V": {"mean": -1.042, "standard_error": 0.08, "cells": 127, "mean_from_the_stack_with_no_layer": -0.766}, "r2SCAN": {"vacuum_step_hafnia_less_silica_eV": -0.045, "slab_gap_eV": 3.217, "highest_filled_state_shares": {"O": 0.95, "Si": 0.0, "Hf": 0.05, "Ba": 0.0, "Te": 0.0}, "lowest_empty_state_shares": {"O": 0.48, "Si": 0.06, "Hf": 0.0, "Ba": 0.02, "Te": 0.44}, "threshold_shift_V": -1.784, "largest_force_left_eV_per_angstrom": 0.834, "dopants": {"Ba": {"effective_coordination_number": 5.58, "oxygen_bond_angstrom": 2.69, "share_of_its_oxygens_on_Si": 0.39, "share_of_its_oxygens_on_Hf": 0.65}, "Te": {"effective_coordination_number": 3.29, "oxygen_bond_angstrom": 1.942, "share_of_its_oxygens_on_Si": 0.54, "share_of_its_oxygens_on_Hf": 0.38}}, "Si_O_Si_bridges": 42, "oxygens_on_one_Si": 12, "O_O_bonds": 0}, "structure_from_the_learned_potentials": {"cell_angstrom": [10.5, 10.5, 30.0], "elements": "O O Si O O Si O O O O Si Si O Si O O Si Si Si O Si O O O Si Si O O O O Si Si O O O O Si O O O O O Si O Si Si O Si O O O O Si O O O O O O O O Si O Si Si Si O O Si O O O O O Hf O O O O O O Hf Hf Hf Hf O Hf Hf O O O O O O O Hf O Hf O O O O O O Hf O Hf Hf O O Hf O Hf O O O O O Hf Hf Hf O O Hf O O O Hf O O O Hf Hf O O Hf O O O O Hf Hf O O O Ba Ba O Te Ba O Te O O Te Te O O Ba O O O O O", "tags": "10011100110111100111001010010100011010000001010000110001011001111111010121122121211112211111222221211221122211222122111111112222111221221211222211111111111111111111", "positions_angstrom": [[1.106, 8.619, 12.537], [4.109, 6.675, 7.507], [1.584, 4.051, 8.03], [9.004, 9.87, 12.212], [7.692, 5.706, 10.976], [1.414, 5.664, 10.824], [2.352, 7.379, 5.754], [8.678, 5.124, 7.647], [5.925, 1.506, 14.212], [8.357, 3.668, 9.63], [1.629, 8.667, 6.474], [9.047, 5.798, 11.874], [0.142, 9.158, 10.289], [1.609, 8.64, 9.666], [9.145, 8.078, 18.852], [1.655, 8.47, 8.101], [7.398, 9.168, 8.563], [2.218, 7.551, 13.141], [7.413, 10.007, 11.675], [3.72, 0.577, 12.961], [3.836, 0.393, 6.332], [2.869, 3.189, 7.562], [2.009, 6.082, 12.374], [0.127, 3.354, 7.866], [3.331, 1.848, 12.001], [7.943, 5.652, 6.283], [7.91, 9.407, 5.463], [1.685, 7.096, 10.152], [6.96, 10.434, 7.643], [2.849, 9.619, 10.0], [5.672, 6.67, 7.927], [6.789, 10.482, 6.022], [5.194, 10.15, 5.782], [1.518, 1.184, 9.115], [3.822, 7.945, 13.008], [5.534, 3.272, 6.688], [10.154, 8.742, 11.796], [0.074, 8.82, 5.986], [6.182, 8.06, 8.622], [6.534, 6.389, 6.596], [7.602, 4.289, 5.411], [2.514, 9.981, 6.08], [3.943, 3.288, 6.333], [6.308, 9.115, 12.492], [9.007, 8.393, 6.189], [5.218, 8.554, 13.624], [3.984, 0.674, 7.938], [2.973, 6.073, 6.501], [8.116, 2.613, 7.314], [3.692, 1.853, 5.578], [3.788, 1.488, 10.483], [1.78, 4.504, 9.69], [9.042, 3.619, 8.162], [3.614, 4.779, 5.679], [7.008, 1.477, 5.378], [9.594, 2.463, 14.002], [8.846, 6.849, 5.636], [1.849, 2.346, 12.253], [7.943, 6.414, 16.639], [8.65, 8.45, 7.787], [5.913, 5.393, 8.895], [3.001, 0.656, 9.299], [4.426, 2.984, 12.585], [9.213, 4.043, 14.555], [4.448, 0.763, 14.414], [6.957, 4.626, 9.98], [9.34, 7.371, 12.075], [8.829, 4.999, 13.273], [7.038, 2.917, 6.148], [7.596, 9.613, 10.107], [1.665, 5.462, 7.252], [4.864, 9.698, 14.719], [0.508, 5.964, 24.616], [10.473, 1.914, 16.698], [2.566, 4.178, 20.408], [8.149, 7.706, 22.607], [5.428, 0.71, 22.802], [4.092, 5.955, 20.928], [8.193, 2.454, 24.561], [5.396, 5.548, 17.14], [0.503, 2.465, 24.621], [5.403, 9.368, 19.34], [2.564, 7.702, 20.404], [7.117, 4.541, 17.306], [5.037, 6.051, 19.112], [0.501, 9.467, 24.622], [6.901, 4.205, 24.189], [8.118, 7.83, 20.491], [9.377, 9.531, 20.954], [6.851, 2.481, 20.619], [6.576, 0.614, 18.904], [6.715, 4.854, 19.339], [8.149, 4.203, 22.603], [8.193, 9.451, 24.567], [5.428, 4.21, 22.799], [1.651, 7.716, 24.193], [0.178, 0.712, 22.805], [2.663, 0.676, 20.472], [2.898, 7.722, 22.606], [6.848, 9.523, 20.774], [4.1, 0.65, 18.999], [8.148, 0.702, 22.609], [5.428, 7.713, 22.801], [9.419, 2.458, 20.846], [5.317, 2.278, 19.321], [0.176, 7.715, 22.806], [4.313, 2.461, 23.088], [6.899, 7.706, 24.192], [6.025, 7.441, 14.558], [4.053, 2.386, 20.973], [1.649, 0.715, 24.196], [8.198, 5.95, 24.562], [9.564, 2.46, 23.09], [9.26, 0.687, 18.86], [5.752, 2.458, 24.616], [2.944, 9.467, 24.566], [1.506, 2.424, 20.625], [1.453, 3.842, 18.501], [8.195, 4.1, 20.464], [0.129, 9.474, 19.189], [0.186, 2.344, 18.984], [1.339, 0.654, 18.816], [1.582, 5.905, 20.392], [7.986, 0.706, 20.45], [2.899, 4.213, 22.603], [2.949, 5.965, 24.557], [2.946, 2.468, 24.564], [9.566, 5.959, 23.09], [0.737, 0.178, 14.616], [3.988, 7.789, 18.889], [6.403, 7.451, 19.556], [9.562, 9.462, 23.093], [6.898, 0.705, 24.193], [4.091, 9.44, 20.934], [5.755, 5.959, 24.613], [4.316, 5.962, 23.084], [6.3, 8.924, 17.213], [0.178, 4.21, 22.805], [0.0, 9.077, 16.733], [1.512, 9.478, 20.774], [1.654, 4.213, 24.191], [4.312, 9.462, 23.091], [5.751, 9.458, 24.619], [2.899, 0.719, 22.609], [3.552, 1.442, 15.526], [3.513, 3.758, 16.566], [10.432, 1.823, 10.835], [1.818, 7.708, 14.758], [0.773, 2.218, 15.031], [7.816, 1.076, 16.615], [6.03, 2.861, 17.442], [7.324, 8.034, 15.95], [0.123, 4.376, 15.269], [7.035, 1.105, 11.706], [6.321, 2.71, 12.605], [1.566, 9.428, 15.841], [8.987, 5.949, 20.883], [6.09, 3.543, 10.777], [0.084, 6.048, 17.93], [4.087, 4.083, 19.033], [1.408, 8.011, 18.757], [7.953, 3.851, 15.538], [8.944, 3.811, 18.536], [10.363, 5.199, 11.128]]}, "structure_after_r2SCAN": {"cell_angstrom": [10.5, 10.5, 30.0], "elements": "O O Si O O Si O O O O Si Si O Si O O Si Si Si O Si O O O Si Si O O O O Si Si O O O O Si O O O O O Si O Si Si O Si O O O O Si O O O O O O O O Si O Si Si Si O O Si O O O O O Hf O O O O O O Hf Hf Hf Hf O Hf Hf O O O O O O O Hf O Hf O O O O O O Hf O Hf Hf O O Hf O Hf O O O O O Hf Hf Hf O O Hf O O O Hf O O O Hf Hf O O Hf O O O O Hf Hf O O O Ba Ba O Te Ba O Te O O Te Te O O Ba O O O O O", "tags": "10011100110111100111001010010100011010000001010000110001011001111111010121122121211112211111222221211221122211222122111111112222111221221211222211111111111111111111", "positions_angstrom": [[1.141, 8.368, 12.58], [4.109, 6.675, 7.507], [1.584, 4.051, 8.03], [9.078, 9.809, 12.217], [7.721, 5.832, 10.793], [1.538, 5.693, 10.684], [2.352, 7.379, 5.754], [8.678, 5.124, 7.647], [6.114, 1.203, 13.957], [8.356, 3.663, 9.626], [1.629, 8.667, 6.474], [9.119, 5.811, 11.618], [0.24, 8.98, 10.346], [1.725, 8.603, 9.675], [9.4, 7.636, 18.128], [1.655, 8.47, 8.101], [7.398, 9.168, 8.563], [2.297, 7.309, 13.082], [7.513, 9.999, 11.612], [3.914, 0.397, 12.73], [3.836, 0.393, 6.332], [2.869, 3.189, 7.562], [2.047, 5.865, 12.27], [0.127, 3.354, 7.866], [3.464, 1.737, 11.919], [7.943, 5.652, 6.283], [7.91, 9.407, 5.463], [2.091, 7.094, 10.115], [6.96, 10.434, 7.643], [2.898, 9.659, 9.988], [5.672, 6.67, 7.927], [6.789, 10.482, 6.022], [5.194, 10.15, 5.782], [1.538, 1.188, 9.096], [3.866, 7.764, 12.782], [5.534, 3.272, 6.688], [10.206, 8.619, 11.859], [0.074, 8.82, 5.986], [6.182, 8.06, 8.622], [6.534, 6.389, 6.596], [7.602, 4.289, 5.411], [2.514, 9.981, 6.08], [3.943, 3.288, 6.333], [6.348, 9.102, 12.303], [9.007, 8.393, 6.189], [5.267, 8.38, 13.36], [3.984, 0.674, 7.938], [2.973, 6.073, 6.501], [8.116, 2.613, 7.314], [3.692, 1.853, 5.578], [3.878, 1.548, 10.371], [1.867, 4.455, 9.653], [9.042, 3.619, 8.162], [3.614, 4.779, 5.679], [7.008, 1.477, 5.378], [10.028, 2.254, 13.491], [8.846, 6.849, 5.636], [1.954, 2.131, 12.202], [8.208, 6.049, 15.892], [8.65, 8.45, 7.787], [5.913, 5.393, 8.895], [3.021, 0.676, 9.28], [4.512, 2.864, 12.608], [9.564, 3.79, 14.05], [4.609, 0.533, 14.208], [6.966, 4.649, 9.96], [9.291, 7.315, 12.191], [9.063, 4.629, 12.707], [7.038, 2.917, 6.148], [7.74, 9.606, 10.06], [1.665, 5.462, 7.252], [4.93, 9.454, 14.532], [0.647, 5.606, 23.82], [10.587, 1.699, 16.105], [2.737, 3.847, 19.575], [8.288, 7.347, 21.812], [5.567, 0.352, 22.007], [4.233, 5.612, 20.134], [8.332, 2.096, 23.766], [5.654, 5.258, 16.379], [0.642, 2.106, 23.826], [5.606, 9.024, 18.552], [2.815, 7.385, 19.625], [7.36, 4.184, 16.598], [5.23, 5.695, 18.323], [0.64, 9.109, 23.827], [7.04, 3.847, 23.393], [8.286, 7.451, 19.734], [9.499, 9.178, 20.182], [6.97, 2.15, 19.796], [6.728, 0.276, 18.114], [6.885, 4.532, 18.609], [8.288, 3.845, 21.808], [8.332, 9.092, 23.772], [5.567, 3.852, 22.003], [1.79, 7.357, 23.398], [0.317, 0.354, 22.01], [2.82, 0.332, 19.672], [3.038, 7.363, 21.811], [7.002, 9.177, 19.991], [4.258, 0.253, 18.226], [8.288, 0.344, 21.814], [5.567, 7.355, 22.005], [9.551, 2.103, 20.087], [5.449, 1.923, 18.463], [0.315, 7.357, 22.011], [4.452, 2.102, 22.292], [7.038, 7.347, 23.396], [6.151, 7.189, 14.087], [4.189, 2.05, 20.14], [1.788, 0.357, 23.401], [8.337, 5.591, 23.766], [9.703, 2.101, 22.295], [9.41, 0.344, 18.16], [5.891, 2.1, 23.82], [3.083, 9.108, 23.771], [1.672, 2.079, 19.835], [1.622, 3.541, 17.771], [8.347, 3.749, 19.709], [0.159, 9.191, 18.426], [0.342, 2.041, 18.206], [1.505, 0.309, 18.011], [1.786, 5.676, 19.437], [8.085, 0.389, 19.698], [3.038, 3.855, 21.807], [3.088, 5.607, 23.762], [3.085, 2.11, 23.769], [9.705, 5.601, 22.294], [1.229, -0.014, 14.226], [4.185, 7.441, 18.082], [6.572, 7.085, 18.84], [9.701, 9.104, 22.298], [7.036, 0.347, 23.398], [4.24, 9.066, 20.148], [5.894, 5.6, 23.817], [4.455, 5.604, 22.289], [6.665, 8.549, 16.603], [0.317, 3.852, 22.009], [-0.051, 9.113, 16.098], [1.651, 9.051, 19.884], [1.792, 3.854, 23.396], [4.45, 9.104, 22.296], [5.89, 9.1, 23.824], [3.038, 0.361, 21.814], [3.753, 1.314, 15.276], [3.654, 3.818, 15.637], [10.388, 1.717, 10.792], [2.05, 7.298, 14.706], [1.174, 1.809, 14.563], [8.138, 0.716, 15.876], [6.274, 2.543, 16.685], [7.625, 7.696, 15.288], [0.305, 4.424, 14.782], [7.218, 1.119, 11.57], [6.43, 2.653, 12.543], [1.803, 9.045, 15.861], [9.157, 5.588, 20.129], [6.129, 3.599, 10.832], [0.293, 5.696, 17.07], [4.242, 3.762, 18.193], [1.711, 7.948, 17.577], [8.207, 3.452, 14.886], [9.127, 3.492, 17.8], [10.406, 5.589, 10.666]]}, "run_times": ["melt and quench of 2 cells with the learned potential PET-MAD, 64 runs (164 atoms): 2,436 to 5,922 s each on 4 vCPUs (AMD EPYC, Intel Xeon).", "r²SCAN relaxation, 127 runs (164 atoms): 134 to 1,048 s each on 16 vCPUs (AMD EPYC, Intel Xeon).", "HSE06 single point, 4 runs (164 atoms): 400 to 877 s each on 16 vCPUs (AMD EPYC, Intel Xeon)."]}